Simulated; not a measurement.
{"material": "amorphous Si₁₇Se₈₃", "nominal_atomic_percent": {"Se": 83.0, "Si": 17.0}, "how_its_cells_were_made": "A learned potential (a NEP) cooled 6 melts of about 100 atoms (starting temperature 1200 K) at 0.7 K/ps, under 0.3 GPa, and another, PET-MAD, annealed them. VASP, in r²SCAN+rVV10 without spin, then relaxed each glass's atoms and volume at 0 K. The melts were cooled under a load, which was chosen to bring six trial glasses near their measured densities. So fast a quench leaves more disorder than a real glass has, and the composition may really crystallise or unmix.", "cell": "Number 5 of 6. One cell's values scatter about the glass's.", "atoms_in_the_cell": {"Se": 83, "Si": 17}, "structure": {"method": "A learned potential's quench, last relaxed in r²SCAN+rVV10 by our DFT code.", "cubic_cell_side_angstrom": 14.591, "positions_angstrom": {"Se": [[3.27, 9.64, 7.39], [13.15, 7.33, 6.47], [6.76, 6.57, 12.29], [12.11, 5.24, 2.46], [7.74, 10.21, 13.19], [8.99, 1.24, 13.74], [5.97, 10.78, 1.63], [13.38, 13.06, 3.97], [14.37, 10.21, 2.33], [12.0, 8.46, 4.78], [9.19, 5.81, 10.07], [2.78, 0.57, 6.89], [0.34, 3.72, 11.32], [0.89, 3.41, 5.69], [4.37, 3.75, 3.96], [8.62, 9.01, 7.93], [6.92, 10.7, 8.15], [14.08, 9.14, 7.72], [2.2, 7.28, 2.25], [2.29, 11.61, 8.29], [10.62, 13.83, 6.08], [9.48, 12.14, 4.91], [4.9, 9.63, 10.83], [10.56, 10.35, 7.96], [12.09, 0.37, 8.73], [5.64, 7.02, 8.27], [9.86, 10.45, 1.63], [2.88, 10.61, 3.95], [3.37, 5.03, 12.83], [4.12, 8.33, 14.4], [7.46, 13.3, 11.32], [3.36, 13.78, 2.71], [8.71, 4.23, 0.48], [11.26, 3.35, 10.48], [12.77, 7.27, 1.43], [12.14, 4.97, 13.43], [9.26, 4.49, 6.45], [12.05, 2.0, 0.9], [0.24, 12.52, 12.89], [8.32, 3.42, 12.93], [1.91, 6.42, 7.59], [5.21, 3.42, 7.57], [14.19, 8.04, 9.75], [0.86, 7.14, 4.25], [8.14, 9.11, 4.32], [7.75, 7.72, 10.36], [3.84, 12.94, 11.47], [7.47, 7.41, 1.21], [2.82, 8.49, 10.9], [5.84, 8.75, 4.76], [2.23, 0.97, 13.21], [7.77, 13.09, 3.65], [1.34, 4.22, 7.93], [5.63, 14.25, 8.19], [10.21, 7.78, 13.42], [5.64, 14.36, 14.48], [0.56, 7.14, 13.1], [14.56, 10.76, 11.28], [7.53, 5.42, 5.09], [2.61, 12.94, 6.27], [13.28, 14.35, 10.61], [5.4, 5.15, 2.39], [12.08, 8.15, 10.88], [0.51, 1.23, 6.27], [10.7, 11.48, 10.02], [14.14, 14.15, 1.97], [0.71, 3.96, 0.62], [11.65, 11.27, 13.38], [1.52, 13.1, 1.39], [12.89, 1.27, 13.37], [8.24, 1.76, 9.14], [12.48, 2.68, 8.6], [2.68, 10.21, 0.03], [6.94, 3.38, 1.74], [4.46, 0.92, 1.57], [10.12, 6.07, 7.94], [5.79, 12.66, 4.86], [5.29, 1.84, 11.31], [9.46, 14.48, 11.98], [4.03, 6.58, 6.54], [7.29, 1.69, 5.35], [0.93, 14.38, 9.73], [12.04, 0.34, 4.6]], "Si": [[12.85, 3.25, 12.14], [6.64, 0.44, 10.1], [13.01, 4.05, 0.74], [9.89, 9.97, 13.98], [13.71, 8.22, 3.25], [12.27, 10.39, 11.34], [5.19, 9.25, 8.61], [1.77, 13.83, 11.77], [1.98, 9.55, 2.11], [6.1, 3.66, 5.49], [1.1, 4.9, 13.15], [4.33, 0.25, 12.66], [6.62, 1.61, 7.52], [2.83, 7.28, 12.82], [5.16, 10.7, 3.76], [7.82, 9.5, 2.1], [7.93, 7.96, 13.63]]}}, "density": {"method": "The volume that VASP's r²SCAN+rVV10 gave after the learned potential's quench.", "known_error": "It was about 4% under the measured density in 32 chalcogenide glasses and films.", "g_per_cm3": 3.76}, "thermal_conductivity": {"method": "Calculated by the harmonic theory of Allen and Feldman, in r²SCAN+rVV10 without spin, by our plane-wave PAW DFT code. That relaxed the cell's atoms again at its volume, to 0.003 eV/Å, and found its force constants by perturbation theory, at 300 eV and Γ. They were interpolated to 4×4×4 wavevectors, with the long-ranged forces of the Born charges. A mode's diffusivity sums its couplings to the others by the heat flux, and we gave that sum's delta function a Gaussian's standard deviation of 0.41 meV, which is four spacings of the lower half of the modes. The modes have Bose–Einstein statistics, and the structure is frozen at every temperature. Anharmonicity, the long free paths of sound waves, any electrons' heat and a film's interfaces are left out.", "known_error": "It usually reads low, and it failed its check on changes. For about 35 chalcogenide glasses and films at room temperature, it gave a median of about 0.75 of the measured value, and 0.6 to 1.15 for eight in ten. Most bulk selenides read about 0.7, as did Ge₂Sb₂Te₅, the best-measured film, while one laboratory's films and two Te-rich glasses mostly read high. It followed the changes among bulk Ge–Ga–Se glasses, but among like tellurides it did worse than assuming none. Other temperatures are unchecked, and many such glasses soften or crystallise below 600 K.", "cautions": ["Some of these results are doubtful; see the notes after them."], "at_300_k_w_per_m_k": 0.123, "along_x_y_and_z_at_300_k_w_per_m_k": [0.123, 0.117, 0.127], "by_temperature_w_per_m_k": {"100 K": 0.111, "150 K": 0.117, "200 K": 0.12, "250 K": 0.122, "300 K": 0.123, "400 K": 0.124, "500 K": 0.124, "600 K": 0.125}, "notes_on_the_results": {"cautions": ["In this cell, some interpolated modes away from Γ are imaginary, and are left out."]}}, "dielectric_response": {"method": "Perturbation theory in r²SCAN+rVV10 by our DFT code, on one shifted k-point, with the ions' part from the harmonic modes at Γ. One soft mode can dominate that part in a cell.", "known_error": "These weren't checked against measurements, and defect levels in a quenched cell's gap can inflate them. In 99 chalcogenide cells the electronic constant was a median 6% above that of a method in VASP, and the static one 9%.", "electronic_dielectric_constant": 5.89, "static_dielectric_constant": 7.45, "mean_born_charges_e": {"Se": -0.46, "Si": 2.26}}, "run_times": ["r²SCAN+rVV10 relaxation, perturbation theory with a field and Allen–Feldman sums in our DFT code (100 atoms): 1,113 s on 16 vCPUs (AMD EPYC)."]}